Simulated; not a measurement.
{"series": "Responses to fields and strains: Fluorite oxides with 2 uncompensated anion vacancies, in a cell of 32 formula units, as a (111) film at +2% strain", "what_changes": "the host", "about": "These values are gathered from the members' own records, and the series may have further members that aren't given here. A pair of members is compared in the methods that have both. The methods disagree on it if two put it in opposite orders, each by more than any stated margin, and it's otherwise too close to tell if one is within that margin. Signs are counted likewise. A percentage is null where the mean size is within the margin. Agreement between methods doesn't show that they're right.", "quantities": [{"quantity": "the polar phase's static permittivity normal to the film", "methods_and_checks": ["DFT, for one domain at 0 K, from structures that the learned potential PET-MAD proposed. Each functional has its own relaxations. Against measurements, the static permittivity of stress-free cells in r²SCAN+rVV10 had errors of −31 to +145% (8 values) in HfO2 and its alloys and −11 to +27% (6 values) in ZrO2 and its alloys."], "members": [{"member": "Hf0.5Zr0.5O2", "r²SCAN+rVV10": 23.6, "r²SCAN": 24.5, "PBEsol": 24.9, "LDA": 23.4}, {"member": "HfO2", "r²SCAN+rVV10": 21.6, "r²SCAN": 22.3, "PBEsol": 22.9, "LDA": 21.8}, {"member": "ZrO2", "r²SCAN+rVV10": 26.3, "r²SCAN": 27.2, "PBEsol": 27.6, "LDA": 25.9}], "agreement": {"margin": 0.3, "all methods": {"on_each_member's_sign": {"agree": 3, "disagree": 0}, "on_each_pair's_order": {"agree": 3, "disagree": 0}}, "r²SCAN against r²SCAN+rVV10": {"on_each_member's_sign": {"agree": 3, "disagree": 0}, "on_each_pair's_order": {"agree": 3, "disagree": 0}, "mean_difference": 0.833, "mean_absolute_difference_as_percent_of_the_mean_size": 3.5, "mean_absolute_difference_in_changes_between_members_as_percent_of_their_mean_size": 4.3}, "PBEsol against r²SCAN+rVV10": {"on_each_member's_sign": {"agree": 3, "disagree": 0}, "on_each_pair's_order": {"agree": 3, "disagree": 0}, "mean_difference": 1.3, "mean_absolute_difference_as_percent_of_the_mean_size": 5.5, "mean_absolute_difference_in_changes_between_members_as_percent_of_their_mean_size": 0.0}, "LDA against r²SCAN+rVV10": {"on_each_member's_sign": {"agree": 3, "disagree": 0}, "on_each_pair's_order": {"agree": 3, "disagree": 0}, "mean_difference": -0.133, "mean_absolute_difference_as_percent_of_the_mean_size": 1.1, "mean_absolute_difference_in_changes_between_members_as_percent_of_their_mean_size": 12.8}}}, {"quantity": "the polar phase's e33, in C/m²", "methods_and_checks": ["DFT, for one domain at 0 K, from structures that the learned potential PET-MAD proposed. Each functional has its own relaxations. Signs are for an axis along the polarisation, as counted from the fluorite structure. This quantity wasn't checked against measurements in HfO2 or ZrO2."], "members": [{"member": "Hf0.5Zr0.5O2", "r²SCAN+rVV10": -1.75, "r²SCAN": -1.7, "PBEsol": -1.68, "LDA": -1.76}, {"member": "HfO2", "r²SCAN+rVV10": -1.6, "r²SCAN": -1.58, "PBEsol": -1.54, "LDA": -1.6}, {"member": "ZrO2", "r²SCAN+rVV10": -1.93, "r²SCAN": -1.86, "PBEsol": -1.82, "LDA": -1.94}], "agreement": {"margin": 0.015, "all methods": {"on_each_member's_sign": {"agree": 3, "disagree": 0}, "on_each_pair's_order": {"agree": 3, "disagree": 0}}, "r²SCAN against r²SCAN+rVV10": {"on_each_member's_sign": {"agree": 3, "disagree": 0}, "on_each_pair's_order": {"agree": 3, "disagree": 0}, "mean_difference": 0.0467, "mean_absolute_difference_as_percent_of_the_mean_size": 2.7, "mean_absolute_difference_in_changes_between_members_as_percent_of_their_mean_size": 15.2}, "PBEsol against r²SCAN+rVV10": {"on_each_member's_sign": {"agree": 3, "disagree": 0}, "on_each_pair's_order": {"agree": 3, "disagree": 0}, "mean_difference": 0.08, "mean_absolute_difference_as_percent_of_the_mean_size": 4.5, "mean_absolute_difference_in_changes_between_members_as_percent_of_their_mean_size": 15.2}, "LDA against r²SCAN+rVV10": {"on_each_member's_sign": {"agree": 3, "disagree": 0}, "on_each_pair's_order": {"agree": 3, "disagree": 0}, "mean_difference": -0.00667, "mean_absolute_difference_as_percent_of_the_mean_size": 0.4, "mean_absolute_difference_in_changes_between_members_as_percent_of_their_mean_size": 3.0}}}, {"quantity": "the polar phase's d33 with its plane clamped, in pm/V", "methods_and_checks": ["DFT, for one domain at 0 K, from structures that the learned potential PET-MAD proposed. Each functional has its own relaxations. Signs are for an axis along the polarisation, as counted from the fluorite structure. This quantity wasn't checked against measurements in HfO2 or ZrO2."], "members": [{"member": "Hf0.5Zr0.5O2", "r²SCAN+rVV10": -1.68, "r²SCAN": -1.83, "PBEsol": -1.44, "LDA": -1.19}, {"member": "HfO2", "r²SCAN+rVV10": -0.86, "r²SCAN": -0.98, "PBEsol": -0.75, "LDA": -0.54}, {"member": "ZrO2", "r²SCAN+rVV10": -0.93, "r²SCAN": -0.9, "PBEsol": -0.72, "LDA": -0.53}], "agreement": {"margin": 0.05, "all methods": {"on_each_member's_sign": {"agree": 3, "disagree": 0}, "on_each_pair's_order": {"agree": 2, "disagree": 1}}, "r²SCAN against r²SCAN+rVV10": {"on_each_member's_sign": {"agree": 3, "disagree": 0}, "on_each_pair's_order": {"agree": 2, "disagree": 1}, "mean_difference": -0.08, "mean_absolute_difference_as_percent_of_the_mean_size": 8.6, "mean_absolute_difference_in_changes_between_members_as_percent_of_their_mean_size": 22.0}, "PBEsol against r²SCAN+rVV10": {"on_each_member's_sign": {"agree": 3, "disagree": 0}, "on_each_pair's_order": {"agree": 2, "disagree": 0, "too_close_to_tell": 1}, "mean_difference": 0.187, "mean_absolute_difference_as_percent_of_the_mean_size": 16.1, "mean_absolute_difference_in_changes_between_members_as_percent_of_their_mean_size": 15.9}, "LDA against r²SCAN+rVV10": {"on_each_member's_sign": {"agree": 3, "disagree": 0}, "on_each_pair's_order": {"agree": 2, "disagree": 0, "too_close_to_tell": 1}, "mean_difference": 0.403, "mean_absolute_difference_as_percent_of_the_mean_size": 34.9, "mean_absolute_difference_in_changes_between_members_as_percent_of_their_mean_size": 20.7}}}, {"quantity": "the tetragonal phase's static permittivity normal to the film, with its fourfold axis at about 55° to the film's normal", "methods_and_checks": ["DFT, for one domain at 0 K, from structures that the learned potential PET-MAD proposed. Each functional has its own relaxations. Against measurements, the static permittivity of stress-free cells in r²SCAN+rVV10 had errors of −31 to +145% (8 values) in HfO2 and its alloys and −11 to +27% (6 values) in ZrO2 and its alloys."], "members": [{"member": "Hf0.5Zr0.5O2", "note": "In every method the tetragonal cell has distorted with the cell's own period, and only 29 to 46% of the Hf and Zr that could have eight bonds keep them. That can halve its permittivity. The tetragonal phase's atoms moved further after its cell was relaxed, which leaves a stress of 0.4 GPa in PBEsol.", "r²SCAN+rVV10": 35.6, "r²SCAN": 31.8, "PBEsol": 30.0, "LDA": 36.0}, {"member": "HfO2", "note": "In every method the tetragonal cell has distorted with the cell's own period, and only 21 to 38% of the Hf and Zr that could have eight bonds keep them. That can halve its permittivity.", "r²SCAN+rVV10": 30.3, "r²SCAN": 29.2, "PBEsol": 32.1, "LDA": 28.8}, {"member": "ZrO2", "note": "In r²SCAN and PBEsol the tetragonal cell has distorted with the cell's own period, and only 42 to 46% of the Hf and Zr that could have eight bonds keep them. That can halve its permittivity. The other methods are in a less distorted form. The tetragonal phase's atoms moved further after its cell was relaxed, which leaves a stress of 0.4 GPa in PBEsol.", "r²SCAN+rVV10": 31.9, "r²SCAN": 31.7, "PBEsol": 30.8, "LDA": 31.0}], "agreement": {"margin": 0.3, "all methods": {"on_each_member's_sign": {"agree": 3, "disagree": 0}, "on_each_pair's_order": {"agree": 0, "disagree": 3}}, "r²SCAN against r²SCAN+rVV10": {"on_each_member's_sign": {"agree": 3, "disagree": 0}, "on_each_pair's_order": {"agree": 2, "disagree": 0, "too_close_to_tell": 1}, "mean_difference": -1.7, "mean_absolute_difference_as_percent_of_the_mean_size": 5.2, "mean_absolute_difference_in_changes_between_members_as_percent_of_their_mean_size": 67.9}, "PBEsol against r²SCAN+rVV10": {"on_each_member's_sign": {"agree": 3, "disagree": 0}, "on_each_pair's_order": {"agree": 0, "disagree": 3}, "mean_difference": -1.63, "mean_absolute_difference_as_percent_of_the_mean_size": 8.7, "mean_absolute_difference_in_changes_between_members_as_percent_of_their_mean_size": 139.6}, "LDA against r²SCAN+rVV10": {"on_each_member's_sign": {"agree": 3, "disagree": 0}, "on_each_pair's_order": {"agree": 3, "disagree": 0}, "mean_difference": -0.667, "mean_absolute_difference_as_percent_of_the_mean_size": 2.9, "mean_absolute_difference_in_changes_between_members_as_percent_of_their_mean_size": 35.8}}}, {"quantity": "the monoclinic phase's static permittivity normal to the film, with its long axis (when stress-free) at about 55° to the film's normal, its twofold axis at about 55° to the film's normal and the normal within its obtuse angle", "methods_and_checks": ["DFT, for one domain at 0 K, from structures that the learned potential PET-MAD proposed. Each functional has its own relaxations. Against measurements, the static permittivity of stress-free cells in r²SCAN+rVV10 had errors of −31 to +145% (8 values) in HfO2 and its alloys and −11 to +27% (6 values) in ZrO2 and its alloys."], "members": [{"member": "Hf0.5Zr0.5O2", "r²SCAN+rVV10": 20.7, "r²SCAN": 21.1, "PBEsol": 21.6, "LDA": 20.6}, {"member": "HfO2", "r²SCAN+rVV10": 19.4, "r²SCAN": 19.7, "PBEsol": 20.3, "LDA": 19.5}, {"member": "ZrO2", "r²SCAN+rVV10": 22.1, "r²SCAN": 22.4, "PBEsol": 23.0, "LDA": 21.8}], "agreement": {"margin": 0.2, "all methods": {"on_each_member's_sign": {"agree": 3, "disagree": 0}, "on_each_pair's_order": {"agree": 3, "disagree": 0}}, "r²SCAN against r²SCAN+rVV10": {"on_each_member's_sign": {"agree": 3, "disagree": 0}, "on_each_pair's_order": {"agree": 3, "disagree": 0}, "mean_difference": 0.333, "mean_absolute_difference_as_percent_of_the_mean_size": 1.6, "mean_absolute_difference_in_changes_between_members_as_percent_of_their_mean_size": 3.7}, "PBEsol against r²SCAN+rVV10": {"on_each_member's_sign": {"agree": 3, "disagree": 0}, "on_each_pair's_order": {"agree": 3, "disagree": 0}, "mean_difference": 0.9, "mean_absolute_difference_as_percent_of_the_mean_size": 4.3, "mean_absolute_difference_in_changes_between_members_as_percent_of_their_mean_size": 0.0}, "LDA against r²SCAN+rVV10": {"on_each_member's_sign": {"agree": 3, "disagree": 0}, "on_each_pair's_order": {"agree": 3, "disagree": 0}, "mean_difference": -0.1, "mean_absolute_difference_as_percent_of_the_mean_size": 0.8, "mean_absolute_difference_in_changes_between_members_as_percent_of_their_mean_size": 14.8}}}]}